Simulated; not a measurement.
{"formula": "PbSe", "space_group": "P6_3mc", "property": "electric field gradients and quadrupole couplings", "method": {"name": "r²SCAN+rVV10", "program": "dft", "known_error": "In our tests on 74 crystals, 83 quadrupole couplings of various elements lay typically 10% from the measured ones, and within 25% four times in five, though small ones can be far off."}, "notes": ["The gradients are for atoms at rest. Vzz is the tensor's principal value of largest size.", "Spin–orbit coupling is left out, which can move the gradients at and beside Pb. In our tests it moved some heavy elements' by next to nothing, and Bi's in Bi₂Se₃ by over half.", "We haven't compared a gradient at Pb with measurement, so the known error doesn't cover it.", "The remaining notes are on the crystal's structure and ground state.", "Without spin–orbit coupling, the gap in r²SCAN+rVV10 of a compound of Pb, Bi or Po can be far wider than the real one, as it is in PbTe and Bi₂Te₃.", "With spin–orbit coupling a gap in r²SCAN+rVV10 is usually too narrow, so it needn't be nearer the real one than the gap without."], "structure": {"cell": {"a": 4.233, "c": 7.626}, "sites": [["Pb", "2a", 0, 0, 0], ["Se", "2b", "1/3", "2/3", 0.2242]], "relaxed_in": "r²SCAN+rVV10", "starting_structure": "a calculated one from the Alexandria database"}, "values": {"sites": {"Pb": {"Vzz_1e21_V_per_m2": -4.19, "asymmetry": 0.0, "Vzz_axis": "along c"}, "Se": {"Vzz_1e21_V_per_m2": 4.63, "asymmetry": 0.0}}}, "ground_state": {"method": "r²SCAN+rVV10", "program": "dft", "energy_above_hull_meV_per_atom": 56, "magnetic_order": "none"}, "notes_on_the_results": {"notes": ["By Löwdin's projections, Pb's p orbital along the axis of Vzz holds 0.55 electrons, and the two across it 0.53 each on average. These counts move charge from anions to cations, so they compare only between sites with like neighbours, and to about 0.03 electron. In our tests an imbalance of under 0.2 electron followed the gradient poorly.", "The remaining notes are on the crystal's structure and ground state.", "The crystal lies 56 meV per atom above another structure of this formula, a measured one (COD 9011360) in space group Fm-3m."]}, "run_times": {"this_property": ["r²SCAN+rVV10 single point with electric field gradients (4 atoms, 405 k-points): 9 s on 4 vCPUs (AMD EPYC).", "r²SCAN+rVV10 single point (4 atoms, 405 k-points): 10 s on 4 vCPUs (AMD EPYC).", "Together these used 76 vCPU-seconds."]}}